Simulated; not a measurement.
{"formula": "Rb3Ac2PuSe6", "space_group": "C2/m", "property": "electric field gradients and quadrupole couplings", "method": {"name": "r²SCAN+rVV10", "program": "dft", "known_error": "In our tests on 74 crystals, none a known magnet or with a U, 83 quadrupole couplings lay typically 10% from the measured ones, but small ones can be far off, and in four salts with nearly degenerate d orbitals Fe's Mössbauer splittings were mostly 1.6 to 3 times too large."}, "notes": ["The gradients are for atoms at rest. Vzz is the tensor's principal value of largest size. A coupling is the size of eQVzz/h, for the isotope's tabulated quadrupole moment Q (Stone, IAEA, INDC(NDS)-0833, 2021). A site's number counts its element's sites in the structure's order.", "Spin–orbit coupling is left out, which can move the gradients at and beside Pu. In our tests it moved some heavy elements' by next to nothing, and Bi's in Bi₂Se₃ by over half.", "We haven't compared a gradient at Ac with measurement, so the known error doesn't cover it.", "The gradients are those of the magnetic state, whose order, uneven filling of the orbitals or slight distortion can give a site a gradient or an asymmetry that the structure's symmetry forbids. Where it makes a site's atoms differ, the largest is given. An NQR line leaves out the hyperfine field of that order, which would split it.", "The remaining notes are on the crystal's structure and ground state.", "A partly filled 5f shell has several states in r²SCAN, and a calculation can end in one that is up to 0.1 eV per atom above the lowest, with another gap and another ranking of the magnetic orders.", "r²SCAN puts the filled 5f levels of plutonium too high and the empty ones too low, so the real gap may be much wider than r²SCAN's.", "With spin–orbit coupling a gap in r²SCAN+rVV10 is usually too narrow, so it needn't be nearer the real one than the gap without.", "r²SCAN+rVV10 can choose the wrong magnetic order, or give one to a crystal that really has none."], "caution": "The crystal's structure or ground state is in some doubt; see the notes after the results.", "structure": {"cell": {"a": 7.8, "b": 13.466, "c": 8.313, "beta": 108.23}, "sites": [["Rb", "2a", 0, 0, 0], ["Rb", "4g", 0, 0.3315, 0], ["Ac", "4h", 0, 0.1664, 0.5], ["Pu", "2d", 0, 0.5, 0.5], ["Se", "4i", 0.2492, 0, 0.7073], ["Se", "8j", 0.2289, 0.3402, 0.7067]], "relaxed_in": "r²SCAN+rVV10", "starting_structure": "a calculated one from the Alexandria database"}, "values": {"sites": {"Rb1": {"Vzz_1e21_V_per_m2": -3.77, "asymmetry": 0.15, "Vzz_axis": "at 41° to its shortest bond (to Se)", "isotope": "87Rb", "quadrupole_coupling_size_MHz": 12.2, "highest_NQR_line_MHz": 6.1}, "Rb2": {"Vzz_1e21_V_per_m2": -3.41, "asymmetry": 0.01, "Vzz_axis": "at 39° to its shortest bond (to Se)", "isotope": "87Rb", "quadrupole_coupling_size_MHz": 11.0, "highest_NQR_line_MHz": 5.51}, "Ac": {"Vzz_1e21_V_per_m2": 12.3, "asymmetry": 0.0}, "Pu": {"Vzz_1e21_V_per_m2": null}, "Se1": {"Vzz_1e21_V_per_m2": 1.62, "asymmetry": 0.32}, "Se2": {"Vzz_1e21_V_per_m2": 2.61, "asymmetry": 0.09}}}, "ground_state": {"method": "r²SCAN+rVV10", "program": "dft", "energy_above_hull_meV_per_atom": 7, "magnetic_order": "ferromagnetic", "kind_of_order_is_decided_in_this_method": false}, "notes_on_the_results": {"notes": ["In 10²¹ V/m², Vzz comes out as +8.91 (asymmetry 0.49) at Pu. That isn't given as a value, since the f shell may be partly filled, and this calculation can't be relied on for which of its orbitals are filled.", "The remaining notes are on the crystal's structure and ground state.", "The ground state's moments on plutonium are the spins alone, without the orbital moments that spin–orbit coupling brings. The real moments on plutonium, and their order, may be quite different, or they may vanish.", "The magnetic order is undecided, since the lowest states are too close to rank with confidence."]}, "run_times": {"this_property": ["r²SCAN+rVV10 single point with electric field gradients (12 atoms, 192 k-points, spin-polarised): 67 s on 16 vCPUs (AMD EPYC)."]}}